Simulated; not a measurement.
{"series": "Al on Zn in InGaZnO₄", "what_changes": "the dopant's concentration, and with it the shape of its ordered array", "about": "These values are gathered from the members' own records, and the series may have further members that aren't given here. A pair of members is compared in the methods that have both. The methods disagree on it if two put it in opposite orders, each by more than any stated margin, and it's otherwise too close to tell if one is within that margin. Signs are counted likewise. A percentage is null where the mean size is within the margin. Agreement between methods doesn't show that they're right.", "quantities": [{"quantity": "free electrons for each dopant, with holes negative", "methods_and_checks": ["Plane-wave PAW calculations in VASP 6.6.1 (our patched build) of ordered supercells with the undoped lattice, on r²SCAN's structures (with rVV10 in a layered host), with no spin–orbit coupling. Our own script unfolds their bands onto the host's."], "members": [{"member": "4% of the Zn sites (4.9×10²⁰ cm⁻³)", "r²SCAN": 1.0, "TASK": 1.0, "LAK": 1.0}, {"member": "6.25% of the Zn sites (7.7×10²⁰ cm⁻³)", "r²SCAN": 1.0, "TASK": 1.0, "LAK": 1.0}, {"member": "11.1% of the Zn sites (1.4×10²¹ cm⁻³)", "HSE06": 1.0, "r²SCAN": 1.0, "TASK": 1.0, "LAK": 1.0}, {"member": "25% of the Zn sites (3.1×10²¹ cm⁻³)", "note": "In HSE06, r²SCAN, TASK and LAK a band edge isn't well defined.", "HSE06": 1.0, "r²SCAN": 1.0, "TASK": 1.0, "LAK": 1.0}], "agreement": {"margin": 0.15, "all methods": {"on_each_member's_sign": {"agree": 4, "disagree": 0}, "on_each_pair's_order": {"agree": 0, "disagree": 0, "too_close_to_tell": 6}}, "TASK against r²SCAN": {"on_each_member's_sign": {"agree": 4, "disagree": 0}, "on_each_pair's_order": {"agree": 0, "disagree": 0, "too_close_to_tell": 6}, "mean_difference": 0.0, "mean_absolute_difference_as_percent_of_the_mean_size": 0.0, "mean_absolute_difference_in_changes_between_members_as_percent_of_their_mean_size": null}, "LAK against r²SCAN": {"on_each_member's_sign": {"agree": 4, "disagree": 0}, "on_each_pair's_order": {"agree": 0, "disagree": 0, "too_close_to_tell": 6}, "mean_difference": 0.0, "mean_absolute_difference_as_percent_of_the_mean_size": 0.0, "mean_absolute_difference_in_changes_between_members_as_percent_of_their_mean_size": null}, "HSE06 against r²SCAN": {"on_each_member's_sign": {"agree": 2, "disagree": 0}, "on_each_pair's_order": {"agree": 0, "disagree": 0, "too_close_to_tell": 1}, "mean_difference": 0.0, "mean_absolute_difference_as_percent_of_the_mean_size": 0.0, "mean_absolute_difference_in_changes_between_members_as_percent_of_their_mean_size": null}}}, {"quantity": "the change in the gap between the host's band edges, at the undoped lattice, in eV", "methods_and_checks": ["Plane-wave PAW calculations in VASP 6.6.1 (our patched build) of ordered supercells with the undoped lattice, on r²SCAN's structures (with rVV10 in a layered host), with no spin–orbit coupling. Our own script unfolds their bands onto the host's. None of these functionals has the carriers' dynamical screening, which narrows a real doped crystal's gap, and only the hybrid has part of their exchange. The gap's narrowing by carriers missed our check: for Si in β-Ga₂O₃ and Zn in GaAs, HSE06 gave only about 12% of that inferred from measurements, and the meta-GGAs about 5%. For 11 isovalent dopants in tetrahedral hosts and In₂O₃, HSE06's change of gap, with the lattice free, always had the measured sign, and a median error of 0.02 eV, or 18% (15 to 34% in the meta-GGAs). It missed our check on the differences between one host's dopants. The array's shape matters. For 147 dopants in two shapes of cell, scaled to one concentration, r²SCAN's change of gap differed by a median of 0.012 eV (28% of it), and for one in ten by over 0.04 eV, or more than its own size. The edges are the host's own, at 0.33 of the way from Γ to Z and at Γ, and each is the mean of any states that the dopant splits, at one k-point of the cell. Its own states, a split-off one or another valley may lie further into the gap."], "members": [{"member": "4% of the Zn sites (4.9×10²⁰ cm⁻³)", "r²SCAN": 0.008, "TASK": -0.006, "LAK": 0.013}, {"member": "6.25% of the Zn sites (7.7×10²⁰ cm⁻³)", "r²SCAN": 0.031, "TASK": 0.011, "LAK": 0.038}, {"member": "11.1% of the Zn sites (1.4×10²¹ cm⁻³)", "HSE06": -0.055, "r²SCAN": 0.094, "TASK": 0.072, "LAK": 0.109}, {"member": "25% of the Zn sites (3.1×10²¹ cm⁻³)", "note": "In HSE06, r²SCAN, TASK and LAK a band edge isn't well defined."}], "agreement": {"margin": 0.01, "all methods": {"on_each_member's_sign": {"agree": 1, "disagree": 1, "too_close_to_tell": 1}, "on_each_pair's_order": {"agree": 3, "disagree": 0}}, "TASK against r²SCAN": {"on_each_member's_sign": {"agree": 2, "disagree": 0, "too_close_to_tell": 1}, "on_each_pair's_order": {"agree": 3, "disagree": 0}, "mean_difference": -0.0187, "mean_absolute_difference_as_percent_of_the_mean_size": 42.1, "mean_absolute_difference_in_changes_between_members_as_percent_of_their_mean_size": 9.3}, "LAK against r²SCAN": {"on_each_member's_sign": {"agree": 2, "disagree": 0, "too_close_to_tell": 1}, "on_each_pair's_order": {"agree": 3, "disagree": 0}, "mean_difference": 0.009, "mean_absolute_difference_as_percent_of_the_mean_size": 20.3, "mean_absolute_difference_in_changes_between_members_as_percent_of_their_mean_size": 11.6}}}, {"quantity": "the change in the gap once the lattice is free, in eV", "methods_and_checks": ["Plane-wave PAW calculations in VASP 6.6.1 (our patched build) of ordered supercells with the undoped lattice, on r²SCAN's structures (with rVV10 in a layered host), with no spin–orbit coupling. Our own script unfolds their bands onto the host's. None of these functionals has the carriers' dynamical screening, which narrows a real doped crystal's gap, and only the hybrid has part of their exchange. The gap's narrowing by carriers missed our check: for Si in β-Ga₂O₃ and Zn in GaAs, HSE06 gave only about 12% of that inferred from measurements, and the meta-GGAs about 5%. For 11 isovalent dopants in tetrahedral hosts and In₂O₃, HSE06's change of gap, with the lattice free, always had the measured sign, and a median error of 0.02 eV, or 18% (15 to 34% in the meta-GGAs). It missed our check on the differences between one host's dopants. The array's shape matters. For 147 dopants in two shapes of cell, scaled to one concentration, r²SCAN's change of gap differed by a median of 0.012 eV (28% of it), and for one in ten by over 0.04 eV, or more than its own size. The edges are the host's own, at 0.33 of the way from Γ to Z and at Γ, and each is the mean of any states that the dopant splits, at one k-point of the cell. Its own states, a split-off one or another valley may lie further into the gap. To that is added the undoped host's change of gap, in r²SCAN, under the strain that would free the doped cell."], "members": [{"member": "4% of the Zn sites (4.9×10²⁰ cm⁻³)", "r²SCAN": 0.008, "TASK": -0.005, "LAK": 0.013}, {"member": "6.25% of the Zn sites (7.7×10²⁰ cm⁻³)", "r²SCAN": 0.032, "TASK": 0.011, "LAK": 0.039}, {"member": "11.1% of the Zn sites (1.4×10²¹ cm⁻³)", "HSE06": -0.054, "r²SCAN": 0.096, "TASK": 0.073, "LAK": 0.11}, {"member": "25% of the Zn sites (3.1×10²¹ cm⁻³)", "note": "In HSE06, r²SCAN, TASK and LAK a band edge isn't well defined."}], "agreement": {"margin": 0.01, "all methods": {"on_each_member's_sign": {"agree": 1, "disagree": 1, "too_close_to_tell": 1}, "on_each_pair's_order": {"agree": 3, "disagree": 0}}, "TASK against r²SCAN": {"on_each_member's_sign": {"agree": 2, "disagree": 0, "too_close_to_tell": 1}, "on_each_pair's_order": {"agree": 3, "disagree": 0}, "mean_difference": -0.019, "mean_absolute_difference_as_percent_of_the_mean_size": 41.9, "mean_absolute_difference_in_changes_between_members_as_percent_of_their_mean_size": 11.4}, "LAK against r²SCAN": {"on_each_member's_sign": {"agree": 2, "disagree": 0, "too_close_to_tell": 1}, "on_each_pair's_order": {"agree": 3, "disagree": 0}, "mean_difference": 0.00867, "mean_absolute_difference_as_percent_of_the_mean_size": 19.1, "mean_absolute_difference_in_changes_between_members_as_percent_of_their_mean_size": 10.2}}}, {"quantity": "the Fermi level's depth into the conduction band, in eV", "methods_and_checks": ["Plane-wave PAW calculations in VASP 6.6.1 (our patched build) of ordered supercells with the undoped lattice, on r²SCAN's structures (with rVV10 in a layered host), with no spin–orbit coupling. Our own script unfolds their bands onto the host's. The rise of the absorption edge, or of the Fermi level over the valence edge, missed our check: for 10 donors in oxides and GaN, HSE06's was always above the measured one, by a median of 0.24 eV, or 82%, and the meta-GGAs' by 0.23 to 0.29 eV. It had the right order in 39 of the 41 pairs of one lab's samples that differ by over 0.05 eV. Between two shapes of cell, for 120 donors and acceptors in r²SCAN, the dopant's effect on the Fermi level differed by a median of 0.006 eV (2% of its depth), and for one in ten by over 0.04 eV (9%). Its effect on the mass differed by under 4% of the mass for nine in ten."], "members": [{"member": "4% of the Zn sites (4.9×10²⁰ cm⁻³)", "r²SCAN": 0.785, "TASK": 0.712, "LAK": 0.759}, {"member": "6.25% of the Zn sites (7.7×10²⁰ cm⁻³)", "r²SCAN": 0.995, "TASK": 0.916, "LAK": 0.966}, {"member": "11.1% of the Zn sites (1.4×10²¹ cm⁻³)", "HSE06": 1.362, "r²SCAN": 1.328, "TASK": 1.244, "LAK": 1.298}, {"member": "25% of the Zn sites (3.1×10²¹ cm⁻³)", "note": "In HSE06, r²SCAN, TASK and LAK a band edge isn't well defined.", "HSE06": 2.081, "r²SCAN": 1.957, "TASK": 1.887, "LAK": 1.926}], "agreement": {"margin": 0.03, "all methods": {"on_each_member's_sign": {"agree": 4, "disagree": 0}, "on_each_pair's_order": {"agree": 6, "disagree": 0}}, "TASK against r²SCAN": {"on_each_member's_sign": {"agree": 4, "disagree": 0}, "on_each_pair's_order": {"agree": 6, "disagree": 0}, "mean_difference": -0.0765, "mean_absolute_difference_as_percent_of_the_mean_size": 6.0, "mean_absolute_difference_in_changes_between_members_as_percent_of_their_mean_size": 1.2}, "LAK against r²SCAN": {"on_each_member's_sign": {"agree": 4, "disagree": 0}, "on_each_pair's_order": {"agree": 6, "disagree": 0}, "mean_difference": -0.029, "mean_absolute_difference_as_percent_of_the_mean_size": 2.3, "mean_absolute_difference_in_changes_between_members_as_percent_of_their_mean_size": 0.4}, "HSE06 against r²SCAN": {"on_each_member's_sign": {"agree": 2, "disagree": 0}, "on_each_pair's_order": {"agree": 1, "disagree": 0}, "mean_difference": 0.079, "mean_absolute_difference_as_percent_of_the_mean_size": 4.8, "mean_absolute_difference_in_changes_between_members_as_percent_of_their_mean_size": 14.3}}}, {"quantity": "the electrons' optical mass, in free electron masses", "methods_and_checks": ["Plane-wave PAW calculations in VASP 6.6.1 (our patched build) of ordered supercells with the undoped lattice, on r²SCAN's structures (with rVV10 in a layered host), with no spin–orbit coupling. Our own script unfolds their bands onto the host's. The masses missed our check against measured plasma energies: for 10 pairs of host and dopant, HSE06's median error was 32%, and the meta-GGAs' 19 to 34%. In HSE06, Mo in In₂O₃ got no mass, and counts as a miss. P in Ge was within 1%, Sn in In₂O₃ about 10% too light, C in GaAs 45% too heavy, and Nb in SrTiO₃ 65% too light. Two labs' masses for Al in ZnO themselves differ by a factor of 1.8. Between two shapes of cell, for 120 donors and acceptors in r²SCAN, the dopant's effect on the Fermi level differed by a median of 0.006 eV (2% of its depth), and for one in ten by over 0.04 eV (9%). Its effect on the mass differed by under 4% of the mass for nine in ten."], "members": [{"member": "4% of the Zn sites (4.9×10²⁰ cm⁻³)", "r²SCAN": 0.355, "TASK": 0.369, "LAK": 0.36}, {"member": "6.25% of the Zn sites (7.7×10²⁰ cm⁻³)", "r²SCAN": 0.392, "TASK": 0.402, "LAK": 0.395}, {"member": "11.1% of the Zn sites (1.4×10²¹ cm⁻³)", "HSE06": 0.444, "r²SCAN": 0.467, "TASK": 0.475, "LAK": 0.466}, {"member": "25% of the Zn sites (3.1×10²¹ cm⁻³)", "note": "In HSE06, r²SCAN, TASK and LAK a band edge isn't well defined.", "HSE06": 0.613, "r²SCAN": 0.659, "TASK": 0.655, "LAK": 0.647}], "agreement": {"margin": 0.05, "all methods": {"on_each_member's_sign": {"agree": 4, "disagree": 0}, "on_each_pair's_order": {"agree": 5, "disagree": 0, "too_close_to_tell": 1}}, "TASK against r²SCAN": {"on_each_member's_sign": {"agree": 4, "disagree": 0}, "on_each_pair's_order": {"agree": 5, "disagree": 0, "too_close_to_tell": 1}, "mean_difference": 0.007, "mean_absolute_difference_as_percent_of_the_mean_size": 1.9, "mean_absolute_difference_in_changes_between_members_as_percent_of_their_mean_size": 5.7}, "LAK against r²SCAN": {"on_each_member's_sign": {"agree": 4, "disagree": 0}, "on_each_pair's_order": {"agree": 5, "disagree": 0, "too_close_to_tell": 1}, "mean_difference": -0.00125, "mean_absolute_difference_as_percent_of_the_mean_size": 1.1, "mean_absolute_difference_in_changes_between_members_as_percent_of_their_mean_size": 5.6}, "HSE06 against r²SCAN": {"on_each_member's_sign": {"agree": 2, "disagree": 0}, "on_each_pair's_order": {"agree": 1, "disagree": 0}, "mean_difference": -0.0345, "mean_absolute_difference_as_percent_of_the_mean_size": 6.1, "mean_absolute_difference_in_changes_between_members_as_percent_of_their_mean_size": 12.0}}}, {"quantity": "the electrons' optical mass over that of the undoped host's rigid bands with as many, less one, in %", "methods_and_checks": ["Plane-wave PAW calculations in VASP 6.6.1 (our patched build) of ordered supercells with the undoped lattice, on r²SCAN's structures (with rVV10 in a layered host), with no spin–orbit coupling. Our own script unfolds their bands onto the host's. Between two shapes of cell, for 120 donors and acceptors in r²SCAN, the dopant's effect on the Fermi level differed by a median of 0.006 eV (2% of its depth), and for one in ten by over 0.04 eV (9%). Its effect on the mass differed by under 4% of the mass for nine in ten."], "members": [{"member": "4% of the Zn sites (4.9×10²⁰ cm⁻³)", "r²SCAN": 0.0, "TASK": 0.0, "LAK": 0.0}, {"member": "6.25% of the Zn sites (7.7×10²⁰ cm⁻³)", "r²SCAN": 0.0, "TASK": 0.0, "LAK": 0.0}, {"member": "11.1% of the Zn sites (1.4×10²¹ cm⁻³)", "HSE06": -2.0, "r²SCAN": 0.0, "TASK": 0.0, "LAK": 1.0}, {"member": "25% of the Zn sites (3.1×10²¹ cm⁻³)", "note": "In HSE06, r²SCAN, TASK and LAK a band edge isn't well defined.", "HSE06": -3.0, "r²SCAN": 1.0, "TASK": 0.0, "LAK": 1.0}], "agreement": {"margin": 8.0, "all methods": {"on_each_member's_sign": {"agree": 0, "disagree": 0, "too_close_to_tell": 4}, "on_each_pair's_order": {"agree": 0, "disagree": 0, "too_close_to_tell": 6}}, "TASK against r²SCAN": {"on_each_member's_sign": {"agree": 0, "disagree": 0, "too_close_to_tell": 4}, "on_each_pair's_order": {"agree": 0, "disagree": 0, "too_close_to_tell": 6}, "mean_difference": -0.25, "mean_absolute_difference_as_percent_of_the_mean_size": null, "mean_absolute_difference_in_changes_between_members_as_percent_of_their_mean_size": null}, "LAK against r²SCAN": {"on_each_member's_sign": {"agree": 0, "disagree": 0, "too_close_to_tell": 4}, "on_each_pair's_order": {"agree": 0, "disagree": 0, "too_close_to_tell": 6}, "mean_difference": 0.25, "mean_absolute_difference_as_percent_of_the_mean_size": null, "mean_absolute_difference_in_changes_between_members_as_percent_of_their_mean_size": null}, "HSE06 against r²SCAN": {"on_each_member's_sign": {"agree": 0, "disagree": 0, "too_close_to_tell": 2}, "on_each_pair's_order": {"agree": 0, "disagree": 0, "too_close_to_tell": 1}, "mean_difference": -3.0, "mean_absolute_difference_as_percent_of_the_mean_size": null, "mean_absolute_difference_in_changes_between_members_as_percent_of_their_mean_size": null}}}, {"quantity": "the rise of the vertical absorption edge with electrons, at the undoped lattice, in eV", "methods_and_checks": ["Plane-wave PAW calculations in VASP 6.6.1 (our patched build) of ordered supercells with the undoped lattice, on r²SCAN's structures (with rVV10 in a layered host), with no spin–orbit coupling. Our own script unfolds their bands onto the host's. None of these functionals has the carriers' dynamical screening, which narrows a real doped crystal's gap, and only the hybrid has part of their exchange. The rise of the absorption edge, or of the Fermi level over the valence edge, missed our check: for 10 donors in oxides and GaN, HSE06's was always above the measured one, by a median of 0.24 eV, or 82%, and the meta-GGAs' by 0.23 to 0.29 eV. It had the right order in 39 of the 41 pairs of one lab's samples that differ by over 0.05 eV."], "members": [{"member": "4% of the Zn sites (4.9×10²⁰ cm⁻³)", "r²SCAN": 0.795, "TASK": 0.709, "LAK": 0.774}, {"member": "6.25% of the Zn sites (7.7×10²⁰ cm⁻³)", "r²SCAN": 1.028, "TASK": 0.929, "LAK": 1.006}, {"member": "11.1% of the Zn sites (1.4×10²¹ cm⁻³)", "HSE06": 1.315, "r²SCAN": 1.431, "TASK": 1.327, "LAK": 1.415}, {"member": "25% of the Zn sites (3.1×10²¹ cm⁻³)", "note": "In HSE06, r²SCAN, TASK and LAK a band edge isn't well defined."}], "agreement": {"margin": 0.03, "all methods": {"on_each_member's_sign": {"agree": 3, "disagree": 0}, "on_each_pair's_order": {"agree": 3, "disagree": 0}}, "TASK against r²SCAN": {"on_each_member's_sign": {"agree": 3, "disagree": 0}, "on_each_pair's_order": {"agree": 3, "disagree": 0}, "mean_difference": -0.0963, "mean_absolute_difference_as_percent_of_the_mean_size": 8.9, "mean_absolute_difference_in_changes_between_members_as_percent_of_their_mean_size": 2.8}, "LAK against r²SCAN": {"on_each_member's_sign": {"agree": 3, "disagree": 0}, "on_each_pair's_order": {"agree": 3, "disagree": 0}, "mean_difference": -0.0197, "mean_absolute_difference_as_percent_of_the_mean_size": 1.8, "mean_absolute_difference_in_changes_between_members_as_percent_of_their_mean_size": 0.9}}}, {"quantity": "the lattice's mean linear strain over the dopants' density, in Å³", "methods_and_checks": ["r²SCAN in VASP 6.6.1 (our patched build): the stress of an ordered supercell, relaxed at the undoped lattice, over the host's stiffness. Against measured lattices, for 17 dopants in Si, Ge, diamond, GaAs, GaSb and two oxides, the median error in the strain over the dopants' density was 0.25 Å³, or 9%, with every sign right, which passed our check. In those oxides, Nb's in SrTiO₃ was 1% too large, and Sn's in In₂O₃ 37% too small. It has no layered host."], "members": [{"member": "4% of the Zn sites (4.9×10²⁰ cm⁻³)", "r²SCAN": 0.16}, {"member": "6.25% of the Zn sites (7.7×10²⁰ cm⁻³)", "r²SCAN": 0.14}, {"member": "11.1% of the Zn sites (1.4×10²¹ cm⁻³)", "r²SCAN": 0.12}, {"member": "25% of the Zn sites (3.1×10²¹ cm⁻³)", "note": "In HSE06, r²SCAN, TASK and LAK a band edge isn't well defined.", "r²SCAN": 0.12}]}]}